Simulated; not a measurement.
{"formula": "V10Si6N", "space_group": "P-31m", "property": "relaxed structure and formation energy", "method": {"name": "r²SCAN", "program": "dft", "known_error": "On magnetic metals in our tests, it missed measured formation enthalpies by 0.08 eV per atom and volumes by 2% on average. Its competing phases and elements may have used any of our builds. Put on one zero, their energies agreed within 0.13 meV per atom in nine of ten, but about one magnetic run in fifty ended in another state."}, "notes": ["A learned potential took the relaxation's first steps, and DFT finished it. No distortion of lower symmetry was looked for, except any that an order of spins or orbitals brings, so the crystal may be unstable against one.", "The hull is built from a list of measured and predicted phases of these elements, in the same method. Most of those were relaxed by a learned potential and then loosely by DFT, which in a few left the potential's cell as it was.", "In our tests the cohesive energies of 22 transition metals missed by 0.4 eV per atom on average, and a compound carries its elements' errors in proportion.", "The states at the Fermi level are averaged over about 0.1 eV.", "A label such as V1 counts that element's sites, in the structure's order.", "The formation energy is relative to bcc V, diamond Si and N₂ molecules.", "Our list of phases has no other structure of this formula, so none was compared."], "caution": "Some of these results are doubtful; see the notes after them.", "values": {"formation_energy_eV_per_atom": -0.751, "energy_above_hull_meV_per_atom": 0, "cohesive_energy_eV_per_atom": 5.43, "band_gap_eV": 0.0, "states_at_fermi_level_per_eV_per_atom": 0.67, "unenhanced_sommerfeld_coefficient_mJ_per_K2_per_mol_of_atoms": 1.59, "density_g_per_cm3": 5.51, "volume_Å3_per_atom": 12.26, "magnetic_order": "ferromagnetic", "kind_of_order_is_decided_in_this_method": false, "net_moment_μB_per_formula_unit": 1.63, "dimensions_of_bonding": 3, "is_polar": false, "nearest_neighbours_Å": {"V–N": 2.04, "V–V": 2.39, "V–Si": 2.45}, "neighbours": {"V1": "8 V (2 at 2.39 and 6 at 3.01 Å) and 6 Si at 2.49 Å", "V2": "8 V (2 at 2.39 and 6 at 3.04 Å) and 6 Si at 2.45 Å", "V3": "1 N at 2.04 Å, 5 Si at 2.49 to 2.67 Å and 10 V at 2.86 to 3.04 Å", "Si": "9 V at 2.45 to 2.67 Å and 2 Si at 2.69 and 2.83 Å", "N": "6 V at 2.04 Å [NV₆ octahedron]"}, "lowest_mixture_of_other_formulas": [{"formula": "V5Si3N", "space_group": "P6_3/mcm", "share_of_atoms": 0.529, "formation_energy_eV_per_atom": -0.782, "structure_is_from": "the Materials Project"}, {"formula": "V5Si3", "space_group": "I4/mcm", "share_of_atoms": 0.471, "formation_energy_eV_per_atom": -0.622, "structure_is_from": "the Materials Project"}], "energy_above_that_mixture_meV_per_atom": -44}, "structure": {"cell": {"a": 7.099, "c": 4.774}, "sites": [["V", "2c", "1/3", "2/3", 0], ["V", "2d", "1/3", "2/3", 0.5], ["V", "6k", 0.236, 0, 0.2428], ["Si", "6k", 0.4029, 0, 0.7416], ["N", "1a", 0, 0, 0]], "relaxed_in": "r²SCAN", "before_relaxation": {"source": "a guess, made by putting other elements into another crystal's structure, and relaxing or resizing it with learned potentials", "space_group": "P-31m", "cell": {"a": 7.09, "c": 4.801}, "sites": [["V", "2c", "1/3", "2/3", 0], ["V", "2d", "1/3", "2/3", 0.5], ["V", "6k", 0.2364, 0, 0.2426], ["Si", "6k", 0.4031, 0, 0.7414], ["N", "1a", 0, 0, 0]]}}, "notes_on_the_results": {"notes": ["The relaxed crystal is itself among the listed phases, one built by analogy with a form of V₁₀Ga₆N.", "The magnetic order is undecided, since the lowest states are too close to rank with confidence. DFT often gives a metal weak moments that the real one lacks, so this one's may not be real."]}, "run_times": {"relaxation_and_ground_state": ["The learned potential PET-OMat, first guess at the structure, which DFT may not use (17 atoms): 15 s on 4 vCPUs (AMD EPYC).", "r²SCAN single point, 2 runs (17 atoms): 13 s (200 k-points, light settings) and 25 s (80 k-points, spin-polarised) on 4 vCPUs (AMD EPYC).", "r²SCAN single point, 13 runs: from 6 s (17 atoms, 588 k-points) to 50 s (34 atoms, 294 k-points, spin-polarised) on 16 vCPUs (AMD EPYC), summing to 4.1 min.", "r²SCAN relaxation (17 atoms, 216 k-points, spin-polarised, 5 steps): 23 s on 16 vCPUs (AMD EPYC).", "r²SCAN single point with band energies (17 atoms, 588 k-points, bands at 160 k-points, spin-polarised): 46 s on 16 vCPUs (AMD EPYC).", "Together these used 88 vCPU-minutes."]}}